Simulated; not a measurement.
{"formula": "V5Mo2", "space_group": "C2/m", "property": "surface energy and work function", "of": {"face": "(0 1 0)", "termination": "V5Mo2, with V5Mo2 at 2.10 Å beneath it as cut"}, "method": {"name": "r²SCAN on a slab", "program": "dft", "known_error": "In our r²SCAN tests, work functions were 0.2 eV too low on average and up to 0.7 (37 faces of 16 crystals), and five elements' mean surface energies within 21% of measurement; compounds' are untested."}, "notes": ["The surface stress is rough: in our test on one face of a metal, it went from 0.8 to 1.9 N/m with the mesh and the thickness.", "The cut breaks 34.6 V–Mo (2.58 to 3.06 Å) and 25.9 V–V (2.56 to 2.99 Å) bonds per nm², for the two new faces together.", "The slab is bare and stoichiometric. A learned potential (PET-OMat) chose its cut and starting positions, from which r²SCAN relaxed it. A reconstruction may have been missed, and no other thickness was tried."], "structure": {"cell": {"a": 9.118, "b": 4.199, "c": 5.126, "beta": 97.94}, "sites": [["V", "2a", 0, 0, 0], ["V", "4i", 0.1474, 0, 0.5698], ["V", "4i", 0.289, 0, 0.1352], ["Mo", "4i", 0.4273, 0, 0.7111]], "relaxed_in": "r²SCAN", "starting_structure": "a guess, made by putting other elements into another crystal's structure, and relaxing or resizing it with learned potentials", "slab": {"atoms": 35, "thickness_A": 10.5, "surface_cell": {"a": 5.13, "b": 9.12, "gamma": 82.1}}}, "values": {"surface_energy_J_per_m2": 2.81, "work_function_eV": 4.69, "tensile_surface_stress_averaged_over_directions_N_per_m": 3.2, "outer_atoms_move_out_from_slab_middle_A": {"V": -0.1, "Mo": -0.03}}, "ground_state": {"method": "r²SCAN", "program": "dft", "energy_above_hull_meV_per_atom": 4, "magnetic_order": "none"}, "run_times": {"this_property": ["The learned potential PET-OMat, first guess at the structure, which DFT may not use (7 atoms): 11 s on 4 vCPUs (AMD EPYC).", "The learned potential PET-OMat, screening and relaxations of candidate slabs, 4 runs (at most 112 atoms): from 35 s (1 face) to 2.5 min (16 faces) on 16 vCPUs (AMD EPYC), summing to 4.4 min.", "r²SCAN relaxation in a fixed cell, 7 runs (cell with vacuum): from 54 s (21 atoms, 72 k-points, 6 steps) to 7.0 min (42 atoms, 40 k-points, 10 steps) on 16 vCPUs (Intel Xeon), summing to 20 min.", "r²SCAN single point, 12 runs: from 28 s (7 atoms, 13×13×13 k-mesh) to 3.0 min (42 atoms, 77 k-points, cell with vacuum) on 16 vCPUs, summing to 17 min.", "Together these used 11 vCPU-hours.", "These runs were for 7 cuts of its faces together."]}}